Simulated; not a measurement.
{"formula": "Rh3PdB2", "space_group": "Pm", "property": "plasma frequency and Fermi velocity", "method": {"name": "r²SCAN", "program": "The DFT code and BoltzTraP2 26.3.1", "known_error": "In our tests on 28 metals, its plasma frequencies missed the measured ones by 13% in the median and were mostly too high, most of all in the magnets Fe and FeSn, at 1.7 and 2.6 times the measured."}, "notes": ["BoltzTraP2 interpolated the bands from 736 irreducible k-points. The sums over the Fermi surface are at 300 K, without spin–orbit coupling. The plasma frequency is Drude's, unscreened. All electrons are taken to have one mean free path λ, which isn't calculated. Correlations that make electrons heavier are left out."], "structure": {"cell": {"a": 4.637, "b": 3.159, "c": 4.959, "beta": 91.78}, "sites": [["Rh", "1a", 0, 0, 0], ["Rh", "1a", 0.2466, 0, 0.5135], ["Rh", "1b", 0.498, 0.5, 0.0234], ["Pd", "1b", 0.7519, 0.5, 0.5207], ["B", "1a", 0.6001, 0, 0.7832], ["B", "1b", 0.1205, 0.5, 0.2567]], "relaxed_in": "r²SCAN", "starting_structure": "a calculated one from the Open Quantum Materials Database"}, "values": {"plasma_frequency_eV": 3.98, "rms_fermi_velocity_1e5_m_per_s": 3.14, "resistivity_times_mean_free_path_1e-16_ohm_m2": 11.6, "lowest_plasma_frequency_eV": 3.47, "highest_plasma_frequency_eV": 4.78, "resistivity_times_mean_free_path_along_best_axis_1e-16_ohm_m2": 9.2, "resistivity_times_mean_free_path_along_worst_axis_1e-16_ohm_m2": 14.3}, "ground_state": {"method": "r²SCAN", "program": "dft", "energy_above_hull_meV_per_atom": 32, "magnetic_order": "none"}, "notes_on_the_results": {"notes": ["The plasma frequency is 4.78 eV at 7° from the normal to the bc plane, 3.56 along b and 3.47 at 7° from c, with a root mean square of 3.98. On their own k-mesh, these sums have 0.74 states per eV and atom at the Fermi level.", "The resistivity times λ is 9.20 × 10⁻¹⁶ Ω m² at 13° from the normal to the bc plane, 12.5 at 13° from c and 14.3 along b, with a harmonic mean of 11.6."]}, "run_times": {"this_property": ["r²SCAN single point with band energies, 2 runs (6 atoms, 630 k-points): 26 s (bands at 275 k-points) and 33 s (bands at 320 k-points) on 4 vCPUs (AMD EPYC).", "r²SCAN single point with band energies (6 atoms, 630 k-points, bands at 736 k-points): 14 s on 16 vCPUs (AMD EPYC).", "BoltzTraP2, band interpolation and Boltzmann transport, 2 runs (6 atoms, 6 bands): 7 s (275 irreducible k-points) and 7 s (736 irreducible k-points) on 4 vCPUs (AMD EPYC).", "Together these used 8.6 vCPU-minutes."]}}